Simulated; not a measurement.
{"formula": "KCuZrS3", "space_group": "Cmcm", "property": "point defect", "of": {"defect": "F on S's site", "site": ["S", "8f", 0, 0.379, 0.5544]}, "method": {"name": "HSE06 supercell at one k-point, with the atoms held where r²SCAN left them after a search in PBEsol, and corrected for its size", "program": "VASP 6.6.1, with our DFT code for the band gap and the permittivities, and pydefect 0.10.1 for the correction"}, "notes": ["Charges from +1 to −1 were calculated, in a supercell of 60 atoms whose images lie 9.8 Å apart. There, at one mean-value k-point, away from Γ, VASP relaxed eleven defect structures with PBEsol, and then, with r²SCAN, the best at each charge that the defect held. A relaxation stops, often at its first step in the second functional, once it is predicted to gain under 4 meV more in the first or 8 meV in the second, and that gain is counted. One that runs out of steps may have up to 50 meV left. The size correction (after Kumagai and Oba) uses a static permittivity of 7 to 56 by axis. Of two sites it is on the one that is lowest at a charge of +1, by 0.11 eV in PBEsol. Its other charges were started only there, and on another site its levels may differ.", "Only the nearest neighbours are listed, so longer bonds may be left out.", "A shallow level's depth isn't the hybrid's own, since the model takes its mass and permittivity from the study in r²SCAN.", "The remaining notes are on the crystal's structure and ground state.", "r²SCAN puts Cu's and Ag's filled d levels too high, so such a compound's gap is typically 0.6 to 1.1 eV too narrow, and can close."], "caution": "Some of these results are doubtful; see the notes after them.", "structure": {"cell": {"a": 3.753, "b": 14.108, "c": 9.807}, "sites": [["K", "4c", 0, 0.2557, 0.25], ["Cu", "4c", 0, 0.5342, 0.25], ["Zr", "4a", 0, 0, 0], ["S", "4c", 0, 0.9368, 0.25], ["S", "8f", 0, 0.379, 0.5544]], "relaxed_in": "r²SCAN", "starting_structure": "a calculated one from the Materials Project"}, "values": {"host_band_gap_eV": 1.49, "stable_charges": [1, 0], "further_charges_may_be_stable": true, "transition_levels": [{"charges": "+1/0", "above_valence_band_eV": 1.47, "below_conduction_band_eV": 0.01, "kind": "shallow donor"}]}, "ground_state": {"method": "r²SCAN", "program": "our DFT code", "energy_above_hull_meV_per_atom": 0, "magnetic_order": "none"}, "notes_on_the_results": {"notes": ["VASP then ran HSE06 on two of the defect's structures and on the perfect cell, with the atoms held. Those are the states that were stable in r²SCAN or might become so, and the hybrid hasn't tested any other charge. The valence-band top is the perfect cell's highest level, moved by r²SCAN's step from its k-point to the true top, and the gap of 1.5 eV is HSE06's by our DFT code.", "As the Fermi level rises through the gap, the defect's charge goes from +1 to 0. (+1/0) is shallow: no deeper state of its electron was found, and a hydrogen-like model with a calculated band mass of 0.77 free-electron masses binds it by roughly 0.015 eV. No negative state was found to be stable in the gap (but no starting structure put a second electron into the first one's distortion).", "Counting from the valence-band top, the study from r²SCAN's energies, in the same gap, has (+1/0) at 1.22 eV. That study's energy at a charge of 0 isn't plain r²SCAN's, whose self-interaction tends to spread a carrier. The trapped electron's energy is taken from its orbital, as calculated in the same structure without that carrier. Not all of that study's levels are settled.", "At a charge of +1, it has 2 Zr at 2.28 Å and 1 Cu at 2.49 Å, where S had 1 Cu at 2.28 Å and 2 Zr at 2.59 Å, and lies 0.7 Å off the site.", "In HSE06 some of the charge is in a band at a charge of 0, so that state is left out.", "At a charge of −1 the extra electrons spread widely from each of the search's usual starting structures that settled in PBEsol, whose conduction band lies too low. So four distorted starting structures were relaxed again at a k-point where that band lies 0.33 eV higher. None gave a settled structure with those electrons localised in the gap. A DX centre isn't ruled out.", "These further numbers aren't settled. A state at a charge of 0 isn't counted, since some of the charge is in a band. If it is counted, then by HSE06's own states, at +1 and 0, (+1/0) lies 0.06 eV below the conduction-band bottom. The energy of so spread an electron depends on the cell. At its one k-point, the perfect crystal's lowest empty level lies 0.11 eV above the conduction-band bottom, and the electron gains up to 0.10 eV by exchange with itself."], "on_the_method": {"known_error": "Twenty donors' levels were 0.13 eV from measured ones on average, but the eight deeper than 0.1 eV were 0.3 off and the worst 1.2."}}, "run_times": {"this_property": ["Our DFT code, r²SCAN single point (12 atoms, 48 k-points): 14 s on 4 vCPUs (Intel Xeon Platinum 8375C).", "Our DFT code, HSE06 single point with band energies (12 atoms, 81 k-points, bands at 2 k-points): 2.0 min on 16 vCPUs (Intel Xeon).", "Our DFT code, r²SCAN single point with band energies (12 atoms, 80 k-points, bands at 4 k-points): 18 s on 4 vCPUs (Intel Xeon).", "Our DFT code, r²SCAN DFPT Γ-point phonons, permittivity and Born charges with their ground state (12 atoms, 120 k-points, 675-point k-mesh for the density and further k-points of its own for the field's response): 2.8 min on 16 vCPUs (AMD EPYC).", "pydefect, finite-size charge corrections, 14 runs: 3 to 4 s each on 4 vCPUs, summing to 43 s.", "Its runs, timed or not, include those on the perfect crystal, and the semilocal search for the defect's structures."]}}